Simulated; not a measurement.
{"formula": "Ba3Sc2NbO9", "space_group": "P-3m1", "property": "magnetic moments under pressure", "method": {"name": "r²SCAN, from cells of slightly less and more volume with the shape and atoms relaxed, at 0 K", "program": "dft", "known_error": "In our tests of r²SCAN on three strongly magnetic metals, the net moment's fall with pressure was within 12% of the measured one in two of them, but three times too small in YFe₂, and in 29 crystals whose d ln m/d ln V was 1 or more, another meta-GGA found no magnetic order in half, and typically differed by a factor of two in the rest."}, "notes": ["The remaining notes are on the crystal's structure and ground state.", "r²SCAN can give a metal moments that are too large, or that the real one lacks, and can choose the wrong order."], "caution": "The crystal's structure or ground state is in some doubt; see the notes after the results.", "structure": {"cell": {"a": 5.844, "c": 7.2}, "sites": [["Ba", "1a", 0, 0, 0], ["Ba", "2d", "1/3", "2/3", 0.33], ["Sc", "2d", "1/3", "2/3", 0.8316], ["Nb", "1b", 0, 0, 0.5], ["O", "3e", 0.5, 0, 0], ["O", "6i", 0.1614, 0.8386, 0.6594]], "relaxed_in": "r²SCAN", "starting_structure": "a calculated one from the Alexandria database"}, "values": {"log_moment_slope_with_log_volume": 0.49, "hydrostatic_bulk_modulus_GPa": 146}, "ground_state": {"method": "r²SCAN", "program": "dft", "energy_above_hull_meV_per_atom": 32, "magnetic_order": "ferromagnetic", "kind_of_order_is_decided_in_this_method": false}, "notes_on_the_results": {"notes": ["With 2% less and more volume (steps of 0.02 in ln V), and the shape and atoms relaxed, in the same magnetic order, the pressure changes by +3.06 and −2.78 GPa, which is a bulk modulus of 146 GPa. Each 1% of volume changes a by 0.34% and c by 0.31%.", "The integral of the spin density's size, which is 0.08 μB per atom, changes by −0.93% when squeezed and by +1.01% when stretched, so d ln m/d ln V is 0.49. The net moment doesn't change.", "The remaining notes are on the crystal's structure and ground state.", "The magnetic order is undecided, since the lowest states are too close to rank with confidence.", "The ground state's Fermi level lies about 0.2 eV below a gap of about 3.3 eV, with 1 hole between them for every 15 atoms. The crystal's carriers and moments are those of holes in its anions' p bands. A functional without exact exchange spreads such holes too far, and so can a hybrid on the same symmetric structure. A real crystal would probably trap them, on single anions or in bonds between two, and not be a magnetic metal."]}, "run_times": {"this_property": ["r²SCAN relaxation in a fixed cell, 5 runs (15 atoms, 525 k-points, spin-polarised): from 15 s (3 steps) to 52 s (5 steps) on 16 vCPUs, summing to 2.8 min."]}}